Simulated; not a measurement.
{"formula": "Sr2CdBiSb", "space_group": "Cmc2_1", "property": "spin–orbit splittings at the band edges", "method": {"name": "r²SCAN with spin–orbit coupling", "program": "dft", "known_error": "In our tests on 11 semiconductors with no atom heavier than tellurium, r²SCAN's split-off energies were typically 5% under the measured ones (in Carrier and Wei, arXiv:cond-mat/0403409), while its gaps are usually too narrow, and its spin splittings have had only one test against measurement (Sakano et al., arXiv:1205.3005)."}, "notes": ["The bands, and so the gap, were made self-consistent with spin–orbit coupling, with no atom moved.", "The remaining notes are on the crystal's structure and ground state.", "The ground state's two gaps alone don't show whether spin–orbit coupling has inverted the bands.", "Without spin–orbit coupling, the gap in r²SCAN+rVV10 of a compound of Pb, Bi or Po can be far wider than the real one, as it is in PbTe and Bi₂Te₃.", "With spin–orbit coupling a gap in r²SCAN+rVV10 is usually too narrow, unless the bands are inverted, so it needn't be nearer the real one than the gap without."], "caution": "Some of these results are doubtful; see the notes after them.", "structure": {"cell": {"a": 4.819, "b": 18.21, "c": 7.729}, "sites": [["Sr", "4a", 0, 0.0232, 0], ["Sr", "4a", 0, 0.1988, 0.3156], ["Cd", "4a", 0, 0.4064, 0.1618], ["Bi", "4a", 0, 0.1745, 0.7649], ["Sb", "4a", 0, 0.4343, 0.7841]], "relaxed_in": "r²SCAN+rVV10", "starting_structure": "a calculated one from the Open Quantum Materials Database"}, "values": {"r²SCAN_gap_without_the_coupling_eV": 0.59, "r²SCAN_gap_with_the_coupling_eV": 0.23, "valence_top_at": "Γ", "conduction_bottom_at": "Γ", "valence_spin_splitting_meV": 0, "valence_spin_splitting_coefficient_α_eV_Å": 0.17, "conduction_spin_splitting_meV": 0, "conduction_spin_splitting_coefficient_α_eV_Å": 0.42}, "ground_state": {"method": "r²SCAN+rVV10", "program": "dft", "energy_above_hull_meV_per_atom": 0, "magnetic_order": "none"}, "notes_on_the_results": {"notes": ["In so narrow a gap the coupling may have inverted the bands, which this calculation doesn't check.", "Without the coupling, the valence edge at Γ has three levels within 118 meV. With it, the second pair of levels there lies 62 meV lower than the first, and the third 976 meV lower. The closest fit to one threefold level has a split-off energy of 942 meV. That doesn't count as a value, since without the coupling another level lies 858 meV lower, and the coupling here may be strong enough to mingle the two.", "Without the coupling, the conduction edge isn't a threefold level that lies clear of the other bands, so it gets no split-off energy.", "Spins at the valence edge: the band's two branches lie within 1 meV of each other. Near Γ they part by 2αk, with a linear coefficient α of 0.17 eV Å across [0 0 1] and next to nothing along it. The spins keep mostly to one axis, along [0 1 0]. Their component along it makes up 95% of their squared length, with each direction of k weighted by its splitting squared. But the spin–orbit field that splits the branches keeps less to one axis than the spins do, since they follow it more fully along some axes than along others. The field's share, which is the largest α² over the sum of α² along α's three principal axes, is 54%, and counts as the overall share. Rashba's pattern makes up 29% of the spins' squared length, with the same weights.", "Spins at the conduction edge: the band's two branches lie within 1 meV of each other. Near Γ they part by 2αk, with a linear coefficient α of 0.42 eV Å along [1 0 0], 0.06 along [0 1 0], and next to nothing at right angles to both. The spins keep mostly to one axis, along [0 1 0]. Their component along it makes up 98% of their squared length, with each direction of k weighted by its splitting squared. Rashba's pattern makes up 37% of the spins' squared length, with the same weights."]}, "run_times": {"this_property": ["r²SCAN single point, 2 runs (10 atoms): 23 s (36 k-points) and 26 s (144 k-points) on 4 vCPUs (Intel Xeon).", "r²SCAN single point with band energies (10 atoms, 80 k-points, bands at 102 k-points): 10 s on 16 vCPUs (AMD EPYC).", "r²SCAN single point with band energies (10 atoms, 80 k-points, bands at 14 k-points): 20 s on 4 vCPUs (Intel Xeon).", "r²SCAN+SOC single point with band energies (10 atoms, 48 k-points, with a search for the band edges over many further k-points): 98 s on 16 vCPUs (Intel Xeon).", "Together these used 33 vCPU-minutes."]}}